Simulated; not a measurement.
{"formula": "La3Cu4In2", "space_group": "C2/m", "property": "orbital make-up of the electronic states", "method": {"name": "r²SCAN, with Löwdin's projections of the states", "program": "our DFT code", "known_error": "In our tests on 61 crystals, our DFT code and VASP agreed within 0.05 eV on a centre and 1 point on a share nine times in ten, but another choice of orbitals often changes a share by 10 to 60% of itself, and typically moves a centre by 0.1 eV, or by 0.3 for an early metal's d and 0.7 for a metal's p."}, "notes": ["Our DFT code projects the states on free atoms' orbitals, made orthogonal by Löwdin's method, and our own script averages over energy, so counts and shares are approximate.", "A shell's centre is the mean energy of the middle 80% of its filled states, over all its element's atoms, and its marks are the means around their 10% and 90% points. Its count includes its share of the bonds, so a formally empty shell has one too.", "Energies are from the Fermi level, and states are counted down to −12 eV, or −17 for La 5d, In 5s and In 5p. A shell may have gaps between its marks, so its centre is a mean and needn't be a level. Weight in a distant band can pull a mark far out, and the centre too.", "Densities of states are of both spins, and are converged to about 5%, except beside narrow peaks and in dips. Those at the Fermi level are averaged over about 0.1 eV, so beside a steep edge they take in its tail.", "The rest of the states lies in shells that aren't named, such as most elements' outer s, or in no orbital, as between the atoms. Most metals' empty p shells aren't projected on, so their neighbours' counts and shares take in part of that weight.", "The d shell of La is wide enough to take in part of the neighbours' states, so its weight in the filled states and at the Fermi level can be too high.", "The f shell of La is empty in the free atom, so its count is mixed in from other states, and its weight in the filled states and at the Fermi level depends much on the projection.", "These states are calculated without spin–orbit coupling, which would split In 5p."], "values": {"filled_shells": {"La 5d": {"electrons_per_atom": 2.2, "centre_eV": -1.94, "lower_mark_eV": -5.0, "upper_mark_eV": -0.2}, "La 4f": {"electrons_per_atom": 0.1, "centre_eV": -1.62, "lower_mark_eV": -3.7, "upper_mark_eV": -0.2}, "Cu 3d": {"electrons_per_atom": 9.7, "centre_eV": -3.17, "lower_mark_eV": -3.7, "upper_mark_eV": -2.5}, "In 5s": {"electrons_per_atom": 1.2, "centre_eV": -5.82, "lower_mark_eV": -7.2, "upper_mark_eV": -2.1}, "In 5p": {"electrons_per_atom": 2.5, "centre_eV": -2.04, "lower_mark_eV": -4.5, "upper_mark_eV": -0.3}}, "states_at_the_fermi_level_per_eV_per_atom": 0.65, "mean_states_per_eV_per_atom_in_ranges_from_the_fermi_level": {"−1.5 to 0 eV": 0.59, "−0.3 to 0 eV": 0.63, "0 to 0.3 eV": 0.7, "0 to 1.5 eV": 0.79}, "shares_at_the_fermi_level_percent": {"La 5d": 54, "In 5p": 21, "Cu 3d": 6, "La 4f": 5, "In 5s": 1, "the rest": 12}, "states_at_the_fermi_level_per_eV_per_atom_of_its_element": {"La 5d": 1.05, "La 4f": 0.1, "Cu 3d": 0.087, "In 5s": 0.035, "In 5p": 0.62}}, "structure": {"cell": {"a": 10.389, "b": 4.444, "c": 8.993, "beta": 95.72}, "sites": [["La", "2a", 0, 0, 0], ["La", "4i", 0.3717, 0, 0.6216], ["Cu", "4i", 0.0737, 0, 0.6237], ["Cu", "4i", 0.2771, 0, 0.9315], ["In", "4i", 0.3223, 0, 0.2253]], "relaxed_in": "r²SCAN", "starting_structure": "a calculated one from the Alexandria database"}, "ground_state": {"method": "r²SCAN", "program": "our DFT code", "energy_above_hull_meV_per_atom": 50, "magnetic_order": "none"}, "notes_on_the_results": {"notes": ["Within 1.5 eV of the Fermi level the density of states, per eV and atom and averaged over about 0.1 eV, is highest (1.06) at +1.15 eV. It stays above half of that from −1.13 to +1.48 eV. Within 1.5 eV of the Fermi level it is lowest (0.42) at the lower end of that range."]}, "run_times": {"this_property": ["Our DFT code, r²SCAN single point with density of states (9 atoms, 324 k-points, 2,048-point k-mesh for the density of states): 60 s on 16 vCPUs (AMD EPYC)."]}}